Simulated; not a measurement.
{"formula": "K2YbCdAs2", "space_group": "P-4m2", "property": "refractive index and optical absorption", "method": {"name": "r²SCAN with spin–orbit coupling, by independent particles, with the shift that would give HSE06's gap without the coupling, and without excitons, local fields or phonons", "program": "dft"}, "notes": ["Optical spectrum by independent particles, in the DFT code with r²SCAN and spin–orbit coupling, on the structure that r²SCAN+rVV10 relaxed, without excitons, local fields or phonons. Each transition is smeared by 0.1 eV, which limits how well an onset is placed.", "The remaining notes are on the crystal's structure and ground state.", "r²SCAN binds trivalent Yb too weakly, by about 0.6 eV for each Yb atom beyond its usual error, and divalent YbCl₂ by 0.4, in our tests against measurement.", "r²SCAN puts ytterbium's filled 4f states too high, so the real gap may be much wider than r²SCAN's.", "The ground state's two gaps alone don't show whether spin–orbit coupling has inverted the bands.", "With spin–orbit coupling a gap in r²SCAN+rVV10 is usually too narrow, unless the bands are inverted, so it needn't be nearer the real one than the gap without."], "caution": "Some of these results are doubtful; see the notes after them.", "values": {"refractive_index_at_589_nm": null, "onset_of_direct_absorption_at_1_per_μm_eV": null}, "structure": {"cell": {"a": 4.684, "c": 7.872}, "sites": [["K", "2g", 0, 0.5, 0.3615], ["Yb", "1a", 0, 0, 0], ["Cd", "1b", 0.5, 0.5, 0], ["As", "2g", 0, 0.5, 0.7961]], "relaxed_in": "r²SCAN+rVV10", "starting_structure": "a calculated one from the Open Quantum Materials Database"}, "ground_state": {"method": "r²SCAN+rVV10", "program": "dft", "energy_above_hull_meV_per_atom": 0, "magnetic_order": "none"}, "notes_on_the_results": {"notes": ["Since the unshifted direct gap with the coupling is so narrow, none of the figures in these notes is given as a value.", "Every transition is moved up by 0.84 eV, which without the coupling would make the least direct gap 1.08 eV, as in HSE06. The coupling narrows r²SCAN's least direct gap by 0.12 eV, to 0.12 eV, which the shift makes 0.96 eV. It narrows r²SCAN's band gap by 0.12 eV, and the same change turns the 1.06 eV in HSE06 into 0.94 eV.", "Averaged over polarisations, absorption reaches 1 per μm (10⁴ cm⁻¹) at 0.97 eV, which is 0.03 eV above the band gap of 0.94 eV, and 10 per μm at 1.32 eV. At 589 nm (2.10 eV) it is 9.5 per μm.", "Some polarisation reaches 1 per μm at 0.96 eV, and at 1.18 eV all of them do, a spread of 0.22 eV. By axis, it is first reached at 0.96 eV across c and 1.18 eV along c.", "Up to 8 eV, the mean ε₂, smoothed by 0.1 eV, has peaks of 10 at 1.5 eV, 9.6 at 4.1 eV and 11 at 5.2 eV.", "With the ions held, the mean permittivity is 8.86 in the static limit, for a long-wave index of 2.98 and a birefringence of 0.314. At 589 nm the mean refractive index is 2.28 (2.21 across c and 2.44 along c), with a birefringence of 0.225. That photon's energy lies above the direct gap, so the index there is the real part of a complex one, and can change fast with the wavelength. The mean index rises by 0.4779 from 656 to 486 nm, for an Abbe number of 2.7, which doesn't count, since the crystal absorbs at or near those wavelengths.", "Sunlight (AM1.5G) offers 51.3 mA/cm² above the band gap of 0.94 eV, of which a film 500 nm thick on a mirror, with no reflection at its front, absorbs 48.4. With only the radiative loss of a perfect absorber with that gap, the film's efficiency would be 29.2%.", "Without the coupling, by the same functional and shift, absorption would reach 1 per μm at 1.27 eV, which is 0.21 eV above its band gap of 1.06 eV; the spread between polarisations would be 0.26 eV; at 589 nm the absorption would be 18 per μm and the index 2.57; the film's efficiency would be 27.7%.", "The shift exceeds the unshifted direct gap with the coupling, so the strength of the absorption near the edge is uncertain. With the coupling the unshifted direct gap is under 0.15 eV. In this sum one k-point at so narrow a gap stands for its whole cell of the mesh, or is missed, so the absorption near the edge and the permittivity can be out several times over. r²SCAN misplaces the f levels of Yb, so the transitions from or to them are unreliable."], "on_the_method": {"known_error": "Our tests don't cover a spectrum that fails its checks."}}, "run_times": {"this_property": ["r²SCAN single point, 2 runs (6 atoms): 10 s (75 k-points) and 16 s (216 k-points) on 4 vCPUs (Intel Xeon).", "r²SCAN single point with band energies, 2 runs (6 atoms, 128 k-points): 14 s (bands at 14 k-points) and 24 s (bands at 89 k-points) on 4 vCPUs (Intel Xeon).", "HSE06 single point with band energies (6 atoms, 108 k-points, bands at 3 k-points): 88 s on 16 vCPUs (AMD EPYC).", "r²SCAN+SOC single point with band energies (6 atoms, 96 k-points, with a search for the band edges over many further k-points): 6 s on 16 vCPUs (AMD EPYC).", "r²SCAN+SOC ground state and band symmetries (6 atoms, 144 k-points): 31 s on 16 vCPUs (AMD EPYC).", "r²SCAN+SOC single point with independent-particle optics (6 atoms, 245 k-points, 15,680-point k-mesh for the optics, 74 empty bands): 43 min on 32 vCPUs (Intel Xeon).", "r²SCAN single point with independent-particle optics (6 atoms, 245 k-points, 15,680-point k-mesh for the optics, 83 bands): 82 s on 16 vCPUs (AMD EPYC).", "r²SCAN single point with independent-particle optics (6 atoms, 192 k-points, 48-point k-mesh for the optics, 83 bands, k·p interpolation between the k-points): 63 s on 4 vCPUs (Intel Xeon).", "Together these used 24 vCPU-hours."]}}